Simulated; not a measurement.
{"material": "Pd(111) on TiAl-ended Ti₃AlN(001) (antiperovskite structure)", "family": "metal films on ceramics with which they would react", "design": {"metal": "Pd(111)", "substrate": "Ti3AlN(001):TiAl"}, "interface": "Pd(111) on TiAl-ended Ti₃AlN(001) (antiperovskite structure)", "metal_structure": "fcc", "model": "A clean film on a clean face, at 0 K. It is strained to a common cell with at least six of its atoms to a layer, and never to a smaller one or a multiple of that, even where the two lattices match, so it usually meets the face at many different sites. The work of adhesion is the work to part them, or twice the metal's surface energy if that is less. The contact angle follows from it by the Young–Dupré equation.", "method": "r²SCAN+rVV10 with PAW at 450 eV, in the DFT code. The learned potential PET-MAD searched for the face's reconstruction and the film's placing, and DFT relaxed the lowest that it found, with the ceramic's lower half held and the film's outer layers rigid. There is no dipole correction. Each material's crystal and surface energy, and an insulator's band edges, were calculated once beforehand, and aren't among this design's timed runs.", "check_against_measurements": {"summary": "This method failed its check. On 45 pairs that would react, changes in the work of adhesion were 1.3 J/m² from those of liquid drops, mostly read at second hand, where 0.45 was allowed and predicting none gives 0.94. Under half of the large changes had the right sign. The drops' works were divided by 0.78, for temperature. A real drop lies on the products of its reaction, while this film lies on the unreacted crystal. The angle was not scored, and the height and any barrier are unchecked.", "properties": {}}, "warnings": ["This face's ending names its highest atoms, or an ionic crystal's highest cation, which needn't make up its whole outer plane."], "work_of_adhesion_J_per_m2": 3.78, "work_to_part_J_per_m2": 4.72, "work_to_part_before_sides_relax_J_per_m2": 4.94, "work_to_part_by_PET_MAD_J_per_m2": 4.1, "given_back_as_sides_relax_J_per_m2": {"film": 0.13, "ceramic": 0.08}, "contact_angle_degrees": 0, "metal_surface_energy_J_per_m2": 1.89, "ceramic_surface_energy_mean_of_both_faces_J_per_m2": 2.02, "first_layer_above_highest_ceramic_atom_angstrom": 1.96, "first_layer_to_nearest_ceramic_atom": {"Pd–Ti": {"least_angstrom": 2.32, "mean_angstrom": 2.59, "film_atoms": 15, "film_atoms_near_the_least": 12, "near_means_within_angstrom": 0.35}, "Pd–Al": {"least_angstrom": 2.37, "mean_angstrom": 2.67, "film_atoms": 15, "film_atoms_near_the_least": 11, "near_means_within_angstrom": 0.35}, "Pd–N": {"least_angstrom": 4.24, "mean_angstrom": 4.44, "film_atoms": 15, "film_atoms_near_the_least": 13, "near_means_within_angstrom": 0.35}}, "in_the_top_angstrom_of_a_cell_of_the_bare_face": "1 Ti and 1 Al", "area_angstrom2": 101.1, "film_principal_strains": [0.0334, -0.0056], "angle_as_laid_between_film_shortest_in_plane_bond_and_face_shortest_repeat_degrees": 0.0, "k_mesh": [3, 2, 1], "crystals": ["Ti₃AlN is indexed in Pm-3m, with a = 4.105 Å, as DFT relaxed it. It started from the Materials Project's entry mp-10675, which PET-MAD relaxed first."], "structure_relaxed_by_PET_MAD": {"cell_angstrom": [[-8.209, 0.0, 0.0], [-4.105, -12.314, 0.0], [0.0, 0.0, 26.214]], "elements": ["Ti", "Ti", "Ti", "Ti", "Ti", "Ti", "Al", "Al", "Al", "Al", "Al", "Al", "Ti", "Ti", "Ti", "Ti", "Ti", "Ti", "Ti", "Ti", "Ti", "Ti", "Ti", "Ti", "N", "N", "N", "N", "N", "N", "Ti", "Ti", "Ti", "Ti", "Ti", "Ti", "Al", "Al", "Al", "Al", "Al", "Al", "Ti", "Ti", "Ti", "Ti", "Ti", "Ti", "Ti", "Ti", "Ti", "Ti", "Ti", "Ti", "N", "N", "N", "N", "N", "N", "Pd", "Pd", "Pd", "Pd", "Pd", "Pd", "Pd", "Pd", "Pd", "Pd", "Pd", "Pd", "Pd", "Pd", "Pd", "Pd", "Pd", "Pd", "Pd", "Pd", "Pd", "Pd", "Pd", "Pd", "Pd", "Pd", "Pd", "Pd", "Pd", "Pd", "Pd", "Pd", "Pd", "Pd", "Pd", "Pd", "Pd", "Pd", "Pd", "Pd", "Pd", "Pd", "Pd", "Pd", "Pd", "Pd", "Pd", "Pd", "Pd", "Pd", "Pd", "Pd", "Pd", "Pd", "Pd", "Pd", "Pd", "Pd", "Pd", "Pd"], "positions_angstrom": [[-6.161, -10.607, 11.943], [-6.162, -6.345, 11.938], [-10.266, -10.216, 11.838], [-2.058, -5.974, 11.955], [-2.057, -1.68, 11.946], [-6.161, -2.098, 11.835], [-8.253, -8.271, 11.871], [-8.18, -4.041, 11.867], [-4.075, -8.272, 11.87], [-4.146, -4.041, 11.865], [-4.283, 0.003, 11.739], [-8.042, 0.004, 11.739], [-6.159, -8.24, 9.809], [-6.157, -4.134, 9.788], [-10.261, -8.176, 9.791], [-2.054, -4.069, 9.812], [-2.05, 0.004, 9.714], [-6.16, 0.002, 9.708], [-8.217, -10.255, 9.766], [-8.216, -6.157, 9.804], [-4.109, -10.254, 9.766], [-4.11, -6.161, 9.803], [-4.111, -2.059, 9.767], [-8.215, -2.062, 9.767], [-6.161, -10.275, 9.828], [-6.162, -6.185, 9.817], [-10.266, -10.238, 9.753], [-2.057, -6.123, 9.824], [-2.056, -2.032, 9.832], [-6.161, -2.071, 9.752], [-6.157, -10.262, 7.698], [-6.157, -6.157, 7.698], [-10.262, -10.262, 7.698], [-2.052, -6.157, 7.698], [-2.052, -2.052, 7.698], [-6.157, -2.052, 7.698], [-8.209, -8.209, 7.698], [-8.209, -4.105, 7.698], [-4.105, -8.209, 7.698], [-4.105, -4.105, 7.698], [-4.105, 0.0, 7.698], [0.0, 0.0, 7.698], [-6.157, -8.209, 5.819], [-6.157, -4.104, 5.819], [-10.262, -8.209, 5.819], [-2.052, -4.104, 5.819], [-6.157, -12.314, 5.819], [-10.262, -12.314, 5.819], [-8.209, -10.262, 5.82], [-8.209, -6.157, 5.82], [-4.104, -10.262, 5.82], [-4.104, -6.157, 5.82], [-4.104, -2.052, 5.82], [-8.209, -2.052, 5.82], [-6.156, -10.261, 5.5], [-6.156, -6.157, 5.5], [-10.261, -10.261, 5.5], [-10.261, -6.157, 5.5], [-2.052, -2.052, 5.5], [-6.156, -2.052, 5.5], [-8.914, -4.988, 13.99], [-3.424, -4.991, 13.988], [-10.273, -7.58, 13.815], [-6.17, -4.739, 13.795], [-4.826, -7.318, 13.987], [-3.519, -9.893, 13.862], [-7.511, -7.315, 13.99], [-6.17, -9.725, 14.126], [-4.86, -12.308, 13.954], [-8.817, -9.892, 13.866], [-7.479, -12.309, 13.957], [-2.065, -2.608, 14.102], [-10.272, -12.307, 13.642], [-4.72, -2.406, 13.868], [-7.616, -2.403, 13.867], [-8.888, -3.32, 16.277], [-3.462, -3.32, 16.276], [-2.07, -5.823, 16.235], [-6.175, -3.256, 16.189], [-4.821, -5.732, 16.231], [-3.43, -8.255, 16.207], [-7.529, -5.732, 16.234], [-6.174, -8.164, 16.3], [-4.794, -10.703, 16.259], [-8.919, -8.254, 16.207], [-7.555, -10.702, 16.26], [-6.175, -13.163, 16.258], [-10.279, -10.714, 16.151], [-8.928, -13.14, 16.173], [-11.632, -13.141, 16.173], [-0.704, -1.692, 18.467], [-3.441, -1.692, 18.467], [-2.073, -4.155, 18.467], [-6.177, -1.692, 18.467], [-4.809, -4.155, 18.467], [-3.441, -6.618, 18.467], [-7.546, -4.155, 18.467], [-6.177, -6.618, 18.467], [-4.809, -9.081, 18.467], [-8.914, -6.618, 18.467], [-7.546, -9.081, 18.467], [-6.177, -11.544, 18.467], [-10.282, -9.081, 18.467], [-8.914, -11.544, 18.467], [-11.65, -11.544, 18.467], [-8.914, -4.976, 20.714], [-3.441, -4.976, 20.714], [-10.282, -7.439, 20.714], [-6.177, -4.976, 20.714], [-4.809, -7.439, 20.714], [-3.441, -9.902, 20.714], [-7.546, -7.439, 20.714], [-6.177, -9.902, 20.714], [-4.809, -12.365, 20.714], [-8.914, -9.902, 20.714], [-7.546, -12.365, 20.714], [-2.073, -2.513, 20.714], [-10.282, -12.365, 20.714], [-4.809, -2.513, 20.714], [-7.546, -2.513, 20.714]]}, "structure_relaxed_by_DFT": {"cell_angstrom": [[-8.209, 0.0, 0.0], [-4.105, -12.314, 0.0], [0.0, 0.0, 26.214]], "elements": ["Ti", "Ti", "Ti", "Ti", "Ti", "Ti", "Al", "Al", "Al", "Al", "Al", "Al", "Ti", "Ti", "Ti", "Ti", "Ti", "Ti", "Ti", "Ti", "Ti", "Ti", "Ti", "Ti", "N", "N", "N", "N", "N", "N", "Ti", "Ti", "Ti", "Ti", "Ti", "Ti", "Al", "Al", "Al", "Al", "Al", "Al", "Ti", "Ti", "Ti", "Ti", "Ti", "Ti", "Ti", "Ti", "Ti", "Ti", "Ti", "Ti", "N", "N", "N", "N", "N", "N", "Pd", "Pd", "Pd", "Pd", "Pd", "Pd", "Pd", "Pd", "Pd", "Pd", "Pd", "Pd", "Pd", "Pd", "Pd", "Pd", "Pd", "Pd", "Pd", "Pd", "Pd", "Pd", "Pd", "Pd", "Pd", "Pd", "Pd", "Pd", "Pd", "Pd", "Pd", "Pd", "Pd", "Pd", "Pd", "Pd", "Pd", "Pd", "Pd", "Pd", "Pd", "Pd", "Pd", "Pd", "Pd", "Pd", "Pd", "Pd", "Pd", "Pd", "Pd", "Pd", "Pd", "Pd", "Pd", "Pd", "Pd", "Pd", "Pd", "Pd"], "positions_angstrom": [[-6.155, -10.494, 11.876], [-6.161, -6.286, 11.905], [-10.264, -10.195, 11.81], [-2.051, -6.023, 11.922], [-2.047, -1.788, 11.894], [-6.16, -2.108, 11.807], [-8.224, -8.27, 11.842], [-8.19, -4.044, 11.845], [-4.09, -8.26, 11.844], [-4.123, -4.036, 11.846], [-4.247, 0.008, 11.744], [-8.069, 0.01, 11.748], [-6.16, -8.229, 9.828], [-6.156, -4.123, 9.807], [-10.261, -8.183, 9.812], [-2.056, -4.079, 9.831], [-2.048, 0.002, 9.735], [-6.16, 0.004, 9.738], [-8.208, -10.26, 9.777], [-8.211, -6.151, 9.822], [-4.108, -10.254, 9.778], [-4.105, -6.154, 9.824], [-4.102, -2.048, 9.783], [-8.214, -2.054, 9.783], [-6.158, -10.263, 9.773], [-6.158, -6.174, 9.788], [-10.263, -10.245, 9.737], [-2.053, -6.133, 9.795], [-2.054, -2.046, 9.779], [-6.158, -2.06, 9.736], [-6.157, -10.262, 7.698], [-6.157, -6.157, 7.698], [-10.262, -10.262, 7.698], [-2.052, -6.157, 7.698], [-2.052, -2.052, 7.698], [-6.157, -2.052, 7.698], [-8.209, -8.209, 7.698], [-8.209, -4.105, 7.698], [-4.105, -8.209, 7.698], [-4.105, -4.105, 7.698], [-4.105, 0.0, 7.698], [0.0, 0.0, 7.698], [-6.157, -8.209, 5.819], [-6.157, -4.104, 5.819], [-10.262, -8.209, 5.819], [-2.052, -4.104, 5.819], [-6.157, -12.314, 5.819], [-10.262, -12.314, 5.819], [-8.209, -10.262, 5.82], [-8.209, -6.157, 5.82], [-4.104, -10.262, 5.82], [-4.104, -6.157, 5.82], [-4.104, -2.052, 5.82], [-8.209, -2.052, 5.82], [-6.156, -10.261, 5.5], [-6.156, -6.157, 5.5], [-10.261, -10.261, 5.5], [-10.261, -6.157, 5.5], [-2.052, -2.052, 5.5], [-6.156, -2.052, 5.5], [-8.925, -4.984, 13.957], [-3.422, -4.994, 13.956], [-10.281, -7.564, 13.795], [-6.174, -4.734, 13.772], [-4.838, -7.304, 13.951], [-3.522, -9.885, 13.804], [-7.515, -7.298, 13.949], [-6.178, -9.716, 14.077], [-4.876, -12.292, 13.939], [-8.83, -9.879, 13.815], [-7.471, -12.293, 13.942], [-2.074, -2.611, 14.061], [-10.274, -12.298, 13.577], [-4.727, -2.385, 13.81], [-7.626, -2.381, 13.797], [-8.882, -3.315, 16.21], [-3.469, -3.318, 16.212], [-2.07, -5.816, 16.183], [-6.177, -3.258, 16.127], [-4.826, -5.736, 16.178], [-3.432, -8.255, 16.148], [-7.523, -5.734, 16.178], [-6.175, -8.167, 16.24], [-4.798, -10.698, 16.194], [-8.918, -8.254, 16.15], [-7.553, -10.701, 16.196], [-6.173, -13.174, 16.203], [-10.281, -10.712, 16.085], [-8.93, -13.142, 16.115], [-11.627, -13.14, 16.112], [-0.7, -1.708, 18.394], [-3.437, -1.708, 18.394], [-2.068, -4.171, 18.394], [-6.173, -1.708, 18.394], [-4.805, -4.171, 18.394], [-3.437, -6.634, 18.394], [-7.541, -4.171, 18.394], [-6.173, -6.634, 18.394], [-4.805, -9.096, 18.394], [-8.91, -6.634, 18.394], [-7.541, -9.096, 18.394], [-6.173, -11.559, 18.394], [-10.278, -9.096, 18.394], [-8.91, -11.559, 18.394], [-11.646, -11.559, 18.394], [-8.91, -4.992, 20.641], [-3.437, -4.992, 20.641], [-10.278, -7.454, 20.641], [-6.173, -4.992, 20.641], [-4.805, -7.454, 20.641], [-3.437, -9.917, 20.641], [-7.541, -7.454, 20.641], [-6.173, -9.917, 20.641], [-4.805, -12.38, 20.641], [-8.91, -9.917, 20.641], [-7.541, -12.38, 20.641], [-2.068, -2.529, 20.641], [-10.278, -12.38, 20.641], [-4.805, -2.529, 20.641], [-7.541, -2.529, 20.641]]}, "work_of_adhesion_is_capped": "The calculated work to part is larger than the metal's own work of cohesion, so the work of adhesion is the latter. The work to part is the interface's, and a margin of under about 0.1 J/m² doesn't settle which would break first.", "notes_on_the_results": {"warnings": ["By PET-MAD's energies of known phases, these two would react, by 0.48 eV an atom. This is their contact before any new phase has grown."]}, "run_times": ["search of a film's placings with PET-MAD (120 atoms): 86 s on 16 vCPUs (AMD EPYC).", "r²SCAN+rVV10 relaxation of a slab, 5 runs (60 to 120 atoms): 52 to 493 s each on 16 vCPUs (AMD EPYC, Intel Xeon)."]}